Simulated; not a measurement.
{"formula": "MgPt5Zn4", "space_group": "P4/mmm", "property": "Bader charges", "method": {"name": "r²SCAN, with Bader's analysis of the density", "program": "our DFT code", "known_error": "In our tests on over 100 crystals, our DFT code's and VASP's mean charges of an element differed by 0.01 e in the median, and by about 0.3 e at most, in perchlorates, where our DFT code's match a calculation with all the electrons."}, "notes": ["Sites are numbered by element in the order of the structure's list, and are given only where an element's atoms differ by 0.05 e or more.", "A Bader charge is not an oxidation state: in a salt it's usually smaller, and in an alloy it also counts how the atoms share the space.", "Our own script averages the atoms' charges, and gives any maximum of the density on a bond between two like atoms of a non-metal or metalloid to those atoms.", "Electrons between the atoms, as in an electride, count as an atom's unless the density has a maximum there.", "The values leave out spin–orbit coupling."], "values": {"mean_charges_e": {"Mg": 1.62, "Pt": -0.86, "Zn": 0.67}, "charges_of_unlike_sites_e": {"Pt1": -0.68, "Pt2": -1.14, "Pt3": -0.67}, "mean_basin_volumes_Å3": {"Mg": 5.2, "Pt": 19.7, "Zn": 10.1}}, "structure": {"cell": {"a": 2.877, "c": 17.393}, "sites": [["Mg", "1a", 0, 0, 0], ["Pt", "1d", 0.5, 0.5, 0.5], ["Pt", "2h", 0.5, 0.5, 0.1069], ["Pt", "2h", 0.5, 0.5, 0.3026], ["Zn", "2g", 0, 0, 0.2043], ["Zn", "2g", 0, 0, 0.4013]], "relaxed_in": "r²SCAN", "starting_structure": "a calculated one from the Alexandria database"}, "ground_state": {"method": "r²SCAN", "program": "our DFT code", "energy_above_hull_meV_per_atom": 6, "magnetic_order": "none"}, "run_times": {"this_property": ["Our DFT code, r²SCAN single point with Bader charges (10 atoms, 576 k-points): 25 s on 4 vCPUs (AMD EPYC)."]}}